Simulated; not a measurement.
{"material": "amorphous Si₇₀Al₃₀ oxynitride with 63% N", "family": "silicate glasses and oxynitrides", "design": {"base": "Si", "second": "Al", "second_percent": 30, "third": null, "third_percent": 0, "fourth": null, "fourth_percent": 0, "nitrogen": 63}, "nominal_atomic_percent": {"Al": 12.46, "N": 36.82, "O": 21.63, "Si": 29.08}, "method": "One cell of this glass, which learned potentials quenched from the melt and DFT then relaxed. One cell's values scatter about the glass's. Springs kept the hot anions from pairing. So fast a quench leaves more disorder than a real glass has, and the composition may really crystallise or unmix. VASP then calculated the cells in r²SCAN+rVV10 at one k-point, without spin. A cell counts as relaxed if no force is over 0.15 eV/Å. A learned potential proposes how the ions follow a strain or a field, and directions in which it slides are pinned. That can leave one cell's modulus a fifth too high. The moduli are Voigt's averages, an upper bound. Neighbours are counted within 1.32 times the cation's usual distance to its three nearest anions, and their means are over the cations. The mean bond length averages each kind of bond's median. The formation energy is from the elements' crystals and molecules, whose runs had their own cutoff and k-meshes, with no correction. The electrons' responses are plain r²SCAN's. The spectrum is of independent electrons on a finer mesh, with the empty bands raised by HSE06's shift. Tauc's line is fitted where α is 30,000 to 200,000 per cm, and no gap is given where it ends well below the cells' lowest transitions. The index is at 633 nm, from ε∞ in a finite field, with that spectrum's dispersion.", "check_against_measurements": {"summary": "Against measurements on dense films and bulk glasses of oxides and oxynitrides, this method's mean error, and its root-mean-square error in a change, were: density 1% low and 5% (45 cases); Young's modulus 18% low and 21% (29 cases); index 1% high and 3% (34 cases); dielectric constant κ 3% low and 37% (76 cases); Tauc gap 13% low and 23% (31 cases, and 1 with no value). Over amorphous materials of all sorts, they were 1% high and 2% for 50 bond lengths, and 1% high and 13% for 53 coordination numbers. No formation energy or thermal conductivity was compared.", "properties": {"density": {"bar": "met", "least_change_taken_as_resolved": "12%"}, "Young's modulus": {"bar": "missed, with an error in a change of 21% (23% among films), against a bar of 11% and 64% for predicting no change", "least_change_taken_as_resolved": "26%"}, "refractive index": {"bar": "missed, with an error in a change of 4.1% among films, against a bar of 3.5% and 19% for predicting no change", "least_change_taken_as_resolved": "7%"}, "dielectric constant κ": {"bar": "missed, with an error in a change of 37% (45% among films), against a bar of 15% and 90% for predicting no change", "least_change_taken_as_resolved": "45%"}, "Tauc gap": {"bar": "missed, with an error in a change of 23%, against a bar of 9% and 39% for predicting no change", "least_change_taken_as_resolved": "26%"}, "mean bond length": {"bar": "missed, with an error in a change of 2.7% among films, against a bar of 2% and 22% for predicting no change", "least_change_taken_as_resolved": "4%"}, "mean coordination number": {"bar": "missed, with an error in a change of 13% (15% among films), against a bar of 10% and 69% for predicting no change", "least_change_taken_as_resolved": "17%"}}}, "atoms_in_the_cell": {"Al": 12, "N": 36, "O": 20, "Si": 28}, "density_g_per_cm3": 3.025, "youngs_modulus_gpa": 207.832, "mean_coordination": 4.1, "mean_bond_length_angstrom": 1.754, "formation_energy_ev_per_atom": -1.752, "bulk_modulus_gpa": 137.086, "shear_modulus_gpa": 83.311, "failures": [], "structure_from_the_learned_potential": {"cubic_cell_side_angstrom": 10.215, "positions_angstrom": {"Al": [[9.282, 3.242, 3.443], [4.155, 3.241, 2.101], [5.306, 8.873, 5.979], [6.945, 6.085, 6.956], [0.567, 2.533, 8.451], [4.984, 10.034, 8.738], [0.898, 8.802, 2.367], [2.568, 4.701, 10.191], [1.999, 6.494, 5.412], [9.098, 7.094, 8.797], [4.158, 1.208, 4.508], [7.45, 1.005, 5.158]], "N": [[8.264, 4.951, 6.343], [8.282, 8.226, 9.934], [1.384, 1.706, 0.958], [0.742, 2.27, 3.847], [7.861, 7.664, 7.496], [2.794, 5.037, 6.388], [9.065, 10.138, 1.415], [1.142, 4.308, 8.816], [8.696, 7.286, 4.878], [4.06, 0.556, 10.139], [8.399, 2.602, 1.952], [3.69, 1.398, 2.657], [4.81, 7.098, 3.457], [6.362, 1.183, 1.46], [8.266, 3.011, 8.214], [5.49, 8.212, 8.927], [6.943, 0.167, 8.601], [7.455, 7.798, 2.336], [1.021, 9.255, 0.553], [2.082, 8.333, 5.751], [5.272, 4.466, 5.229], [6.402, 3.648, 10.163], [8.824, 5.392, 9.589], [9.858, 7.364, 2.208], [7.976, 2.912, 4.815], [5.832, 3.555, 2.72], [0.477, 5.972, 6.319], [3.701, 3.222, 0.209], [0.403, 3.074, 6.569], [0.659, 6.984, 9.15], [3.157, 2.445, 5.486], [9.51, 5.177, 3.575], [4.23, 9.865, 7.063], [4.995, 9.104, 1.993], [3.997, 5.493, 9.328], [1.114, 5.229, 1.084]], "O": [[8.483, 1.316, 6.628], [3.138, 7.769, 10.114], [1.871, 9.247, 8.301], [0.337, 9.6, 3.811], [5.79, 1.789, 4.919], [1.741, 6.251, 3.693], [2.111, 1.744, 8.604], [5.697, 7.013, 5.922], [2.591, 3.699, 2.647], [9.673, 9.266, 6.285], [6.989, 5.733, 3.794], [5.47, 6.649, 0.852], [2.504, 8.635, 2.877], [7.871, 0.341, 3.656], [4.613, 3.344, 7.73], [6.434, 5.16, 8.32], [1.533, 0.499, 5.988], [7.002, 9.449, 5.756], [9.715, 1.113, 9.157], [4.432, 9.59, 4.541]], "Si": [[8.343, 6.694, 3.299], [0.177, 0.478, 0.457], [5.811, 7.625, 2.068], [8.643, 3.256, 6.468], [2.619, 9.481, 6.91], [1.684, 8.258, 9.589], [7.93, 0.924, 2.18], [1.27, 4.697, 7.088], [4.913, 4.049, 9.227], [1.457, 2.173, 5.421], [0.274, 5.459, 9.836], [3.992, 8.598, 3.27], [0.637, 5.913, 2.577], [7.616, 4.327, 9.156], [3.961, 3.81, 6.256], [8.163, 1.272, 8.282], [2.844, 1.729, 10.038], [6.768, 2.89, 1.439], [6.303, 3.347, 4.356], [5.57, 6.043, 4.527], [4.552, 7.031, 9.757], [4.799, 0.473, 1.466], [7.116, 8.666, 8.842], [8.316, 8.44, 6.032], [1.914, 2.214, 2.555], [9.361, 5.773, 5.363], [0.758, 9.338, 5.293], [8.696, 8.401, 1.307]]}}, "structure_relaxed_by_dft": {"cubic_cell_side_angstrom": 10.202, "positions_angstrom": {"Al": [[9.28, 3.233, 3.438], [4.142, 3.24, 2.104], [5.299, 8.862, 5.96], [6.931, 6.071, 6.943], [0.57, 2.522, 8.433], [4.971, 10.032, 8.721], [0.886, 8.798, 2.368], [2.568, 4.691, 10.179], [2.007, 6.487, 5.414], [9.085, 7.092, 8.785], [4.152, 1.2, 4.509], [7.437, 0.999, 5.155]], "N": [[8.254, 4.941, 6.341], [8.273, 8.226, 9.918], [1.381, 1.707, 0.954], [0.735, 2.257, 3.844], [7.845, 7.648, 7.49], [2.8, 5.03, 6.394], [9.061, 10.127, 1.42], [1.141, 4.297, 8.809], [8.694, 7.284, 4.875], [4.048, 0.553, 10.126], [8.392, 2.598, 1.944], [3.682, 1.393, 2.654], [4.798, 7.079, 3.443], [6.352, 1.179, 1.46], [8.253, 3.009, 8.205], [5.469, 8.211, 8.918], [6.923, 0.171, 8.596], [7.445, 7.784, 2.326], [1.007, 9.233, 0.551], [2.09, 8.328, 5.748], [5.27, 4.456, 5.227], [6.399, 3.64, 10.148], [8.81, 5.395, 9.576], [9.843, 7.351, 2.211], [7.968, 2.908, 4.806], [5.82, 3.552, 2.714], [0.482, 5.965, 6.31], [3.701, 3.218, 0.212], [0.401, 3.079, 6.56], [0.652, 6.979, 9.131], [3.153, 2.444, 5.481], [9.502, 5.175, 3.573], [4.232, 9.879, 7.041], [4.984, 9.082, 1.979], [3.988, 5.485, 9.304], [1.121, 5.223, 1.081]], "O": [[8.464, 1.323, 6.62], [3.123, 7.751, 10.118], [1.873, 9.241, 8.29], [0.322, 9.578, 3.819], [5.782, 1.786, 4.921], [1.75, 6.243, 3.695], [2.11, 1.737, 8.582], [5.684, 7.006, 5.915], [2.58, 3.697, 2.655], [9.661, 9.263, 6.3], [6.986, 5.727, 3.791], [5.476, 6.628, 0.834], [2.494, 8.636, 2.859], [7.864, 0.338, 3.655], [4.621, 3.319, 7.719], [6.412, 5.145, 8.307], [1.531, 0.506, 5.981], [6.991, 9.439, 5.755], [9.704, 1.113, 9.145], [4.423, 9.576, 4.524]], "Si": [[8.341, 6.696, 3.296], [0.181, 0.477, 0.461], [5.802, 7.604, 2.055], [8.637, 3.249, 6.462], [2.625, 9.484, 6.904], [1.679, 8.248, 9.574], [7.919, 0.918, 2.177], [1.271, 4.696, 7.085], [4.925, 4.055, 9.205], [1.457, 2.178, 5.415], [0.272, 5.456, 9.824], [3.981, 8.581, 3.254], [0.647, 5.903, 2.577], [7.607, 4.323, 9.145], [3.962, 3.8, 6.254], [8.145, 1.273, 8.278], [2.841, 1.729, 10.019], [6.761, 2.888, 1.438], [6.3, 3.343, 4.349], [5.559, 6.026, 4.514], [4.536, 7.022, 9.74], [4.787, 0.467, 1.464], [7.097, 8.656, 8.834], [8.306, 8.432, 6.03], [1.913, 2.204, 2.557], [9.35, 5.768, 5.362], [0.757, 9.321, 5.301], [8.688, 8.392, 1.304]]}}, "run_times": ["melt and quench on the learned potential PET-MAD-S 1.6 (with VASP's single points, to correct its pressure), 6 runs (96 to 101 atoms): 5,559 to 7,226 s each on 4 vCPUs (AMD EPYC).", "r²SCAN+rVV10 relaxation in VASP, 6 runs (96 to 101 atoms): 154 to 391 s each on 16 vCPUs (AMD EPYC, Intel Xeon).", "r²SCAN response to a field in VASP, 4 runs (96 to 101 atoms): 710 to 802 s each on 16 vCPUs (AMD EPYC).", "r²SCAN+rVV10 force constants in VASP, 4 runs (96 to 101 atoms): 309 to 562 s each on 16 vCPUs (AMD EPYC, Intel Xeon).", "r²SCAN+rVV10 elastic constants in VASP, 6 runs (96 to 101 atoms): 571 to 752 s each on 16 vCPUs (AMD EPYC).", "HSE06 levels in VASP, 4 runs (96 to 101 atoms): 97 to 190 s each on 16 vCPUs (AMD EPYC).", "r²SCAN optical spectrum in VASP, 4 runs (96 to 101 atoms): 272 to 697 s each on 16 vCPUs (AMD EPYC, Intel Xeon)."]}